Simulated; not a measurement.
{"material": "amorphous Si₀.₈Mg₀.₂O₁.₈ on InGaP₂", "family": "amorphous insulators on silicon, germanium and other cubic channels", "design": {"channel": "InGaP2", "host": "Si", "guest": "Mg", "share": 0.2, "nitrogen": 0}, "what": "one periodic stack of amorphous Si₀.₈Mg₀.₂O₁.₈ and InGaP₂(001), with two interfaces", "formula": "Ga24In24Mg11O111P40Si44", "method": "A stack is periodic, with two abrupt interfaces on InGaP₂(001), and has no native oxide, interlayer, hydrogen or fixed charge. Both of the channel's faces end in Ga and In. The insulator has just enough extra anions to take the electrons of the faces' cut bonds. The channel is an unstrained, ordered cell of eight atoms, and not a random alloy. The insulator was melted and quenched between the faces by the learned potential PET-MAD, with every mass set to 25 u, under restraints that keep the channel whole, its back bonds free of anions, the anions apart and the film unpolarised. Then r²SCAN relaxed it for up to about eight steps at one k-point, with the channel's inner planes held, and lined up the two sides by the potentials at their atoms. The insulator's edges are medians over 6 cells of the glass alone, which PET-MAD quenched and r²SCAN relaxed. They are from PBE0 with 1/ε∞ of exact exchange, in one snapshot of PET-MAD's zero-point and 300 K vibrations. The channel's edges are HSE06's at r²SCAN's lattice, with the valence edge raised as spin–orbit coupling raises r²SCAN's. The code is our DFT code, but for the channel's lattice and spin–orbit shift and the glass's ε∞, which are VASP's.", "check_against_measurements": {"summary": "This method failed its check, against internal photoemission from one group on 12 channels and photoemission from seven groups on silicon. Between channels, a change in the insulator's conduction edge over the channel's valence edge was 0.68 eV off (root mean square), where 0.5 was allowed and predicting no change gives 0.70. A change of insulator was 0.69 eV off for electrons, against 0.64, and 0.87 for holes, against 0.92. Without silica, both were about twice as far off as predicting no change. Against internal photoemission, the conduction edges of insulators other than silica lay 0.5 eV too low on silicon, on average, and 0.5 eV too high on germanium. Barriers for holes were 0.7 eV too high on average, and Al₂O₃'s and HfO₂'s on silicon 0.9 to 2.3 eV too high. Nine of the alloy channels weren't compared, SiGe among them. The channel's gap, which the barrier for electrons subtracts, is unchecked, as are the density, the permittivity and the bonds.", "properties": {}}, "caveats": ["The potential feels no long-range field, and it sets where the ions near the interface end up, and so the interface's dipole. Melting eight pairs again in r²SCAN moved their mean barriers by up to 0.7 eV, and the standard errors leave that out.", "A stack has a gap if r²SCAN gives it over 0.3 eV at its one k-point. The others are averaged in, and the mean is unsound if they are the majority.", "By our own rule, a cell is partly crystallised if its cations' strongest Bragg peak is over half a perfect crystal's. Glassy ones have 0.15 to 0.4 of it, and some lie between.", "The hybrid's gaps of these glasses can miss those of real films by about 2 eV either way. Silica's is 9.9 eV against a measured 8.9 (Afanas'ev and Stesmans, 2000)."], "this_stack": {"electron_barrier_ev": 3.041, "hole_barrier_ev": 3.924, "r2scan_gap_at_one_k_point_ev": 2.152}, "mean_of_all_stacks": {"electron_barrier_ev": 3.381, "hole_barrier_ev": 3.585, "percent_with_a_gap": 100.0}, "partly_crystallised": false, "strongest_bragg_peak_of_the_cations": 0.13, "mean_atom_of_the_channel_faces": {"bonds_to_insulator_anions": 2.188, "bonds_to_insulator_cations": 0.125, "bonds_along_the_face": 0.0, "share_with_under_four_bonds": 0.0}, "largest_force_left_ev_angstrom": 0.06, "quench_ps": 13.8, "structure_from_learned_potential": {"lattice_angstrom": [[11.355, 0.0, 0.0], [0.0, 11.355, 0.0], [0.0, 0.0, 35.238]], "sites_fractional": [["Ga", 0.0329, 0.9998, 0.3868], ["In", 0.2443, 0.2425, 0.3997], ["Ga", 0.0171, 0.4956, 0.3923], ["In", 0.2151, 0.7376, 0.4096], ["Ga", 0.5286, 0.017, 0.4084], ["In", 0.7511, 0.2497, 0.3947], ["Ga", 0.4927, 0.5218, 0.4101], ["In", 0.7344, 0.7284, 0.407], ["P", 0.1286, 0.3722, 0.3549], ["P", 0.4129, 0.1354, 0.3673], ["P", 0.1238, 0.8482, 0.3556], ["P", 0.3868, 0.6433, 0.3677], ["P", 0.608, 0.389, 0.3665], ["P", 0.889, 0.123, 0.359], ["P", 0.6194, 0.8739, 0.3671], ["P", 0.8819, 0.6253, 0.3635], ["Ga", 0.0031, 0.2509, 0.3197], ["In", 0.2566, 0.012, 0.329], ["Ga", 0.993, 0.7414, 0.3202], ["In", 0.2637, 0.5129, 0.3226], ["Ga", 0.507, 0.2577, 0.3229], ["In", 0.7478, 0.9952, 0.3221], ["Ga", 0.4995, 0.7558, 0.3235], ["In", 0.7491, 0.5004, 0.3224], ["P", 0.1144, 0.125, 0.2819], ["P", 0.3856, 0.375, 0.2819], ["P", 0.1144, 0.625, 0.2819], ["P", 0.3856, 0.875, 0.2819], ["P", 0.6144, 0.125, 0.2819], ["P", 0.8856, 0.375, 0.2819], ["P", 0.6144, 0.625, 0.2819], ["P", 0.8856, 0.875, 0.2819], ["Ga", 0.0, 0.0, 0.2417], ["In", 0.25, 0.25, 0.2417], ["Ga", 0.0, 0.5, 0.2417], ["In", 0.25, 0.75, 0.2417], ["Ga", 0.5, 0.0, 0.2417], ["In", 0.75, 0.25, 0.2417], ["Ga", 0.5, 0.5, 0.2417], ["In", 0.75, 0.75, 0.2417], ["P", 0.1144, 0.375, 0.2014], ["P", 0.3856, 0.125, 0.2014], ["P", 0.1144, 0.875, 0.2014], ["P", 0.3856, 0.625, 0.2014], ["P", 0.6144, 0.375, 0.2014], ["P", 0.8856, 0.125, 0.2014], ["P", 0.6144, 0.875, 0.2014], ["P", 0.8856, 0.625, 0.2014], ["Ga", 0.0, 0.25, 0.1611], ["In", 0.25, 0.0, 0.1611], ["Ga", 0.0, 0.75, 0.1611], ["In", 0.25, 0.5, 0.1611], ["Ga", 0.5, 0.25, 0.1611], ["In", 0.75, 0.0, 0.1611], ["Ga", 0.5, 0.75, 0.1611], ["In", 0.75, 0.5, 0.1611], ["P", 0.1144, 0.125, 0.1208], ["P", 0.3856, 0.375, 0.1208], ["P", 0.1144, 0.625, 0.1208], ["P", 0.3856, 0.875, 0.1208], ["P", 0.6144, 0.125, 0.1208], ["P", 0.8856, 0.375, 0.1208], ["P", 0.6144, 0.625, 0.1208], ["P", 0.8856, 0.875, 0.1208], ["Ga", 0.9944, 0.0031, 0.0807], ["In", 0.2538, 0.2457, 0.0812], ["Ga", 0.0002, 0.4952, 0.0836], ["In", 0.2519, 0.7522, 0.0805], ["Ga", 0.5006, 0.0038, 0.0809], ["In", 0.7453, 0.2544, 0.078], ["Ga", 0.5066, 0.4994, 0.0799], ["In", 0.7515, 0.7472, 0.0802], ["P", 0.1127, 0.3737, 0.0451], ["P", 0.3909, 0.1286, 0.039], ["P", 0.1125, 0.8788, 0.0409], ["P", 0.3988, 0.6328, 0.0422], ["P", 0.6153, 0.3837, 0.0342], ["P", 0.8815, 0.1245, 0.0391], ["P", 0.6254, 0.8875, 0.0419], ["P", 0.8822, 0.6056, 0.0427], ["Ga", 0.0117, 0.2458, 0.0036], ["In", 0.2361, 0.0215, 0.0024], ["Ga", 0.0165, 0.7223, 0.0108], ["In", 0.2602, 0.4945, 0.0114], ["Ga", 0.4664, 0.2842, 0.9965], ["In", 0.7562, 0.9944, 0.994], ["Ga", 0.4981, 0.7784, 0.0044], ["In", 0.7715, 0.4876, 0.9903], ["O", 0.3813, 0.8889, 0.5205], ["O", 0.0256, 0.7058, 0.6182], ["O", 0.0769, 0.2647, 0.6391], ["O", 0.8089, 0.4902, 0.4611], ["Si", 0.5666, 0.1272, 0.927], ["Si", 0.9701, 0.0141, 0.4661], ["O", 0.3878, 0.4646, 0.4433], ["Si", 0.8495, 0.3259, 0.9327], ["Mg", 0.9741, 0.9101, 0.7951], ["O", 0.1604, 0.2138, 0.5154], ["O", 0.276, 0.8078, 0.4629], ["O", 0.8807, 0.7701, 0.8965], ["O", 0.3482, 0.3764, 0.9816], ["O", 0.8064, 0.6463, 0.6213], ["Si", 0.8946, 0.6868, 0.9339], ["Mg", 0.969, 0.5412, 0.7184], ["Si", 0.2708, 0.809, 0.6817], ["O", 0.5412, 0.6279, 0.9049], ["O", 0.5245, 0.6518, 0.8206], ["O", 0.7848, 0.2575, 0.4587], ["Si", 0.7228, 0.9178, 0.8621], ["Si", 0.0536, 0.58, 0.5985], ["Si", 0.5875, 0.5294, 0.814], ["Si", 0.8456, 0.7177, 0.4925], ["Si", 0.1841, 0.7683, 0.8351], ["Si", 0.313, 0.6224, 0.6149], ["Si", 0.2957, 0.1646, 0.5088], ["Si", 0.6736, 0.072, 0.5567], ["Si", 0.4755, 0.5809, 0.5556], ["O", 0.3422, 0.4558, 0.8613], ["Si", 0.9786, 0.3723, 0.8569], ["Si", 0.9022, 0.7468, 0.8521], ["O", 0.6124, 0.4295, 0.4941], ["O", 0.2209, 0.531, 0.9194], ["O", 0.6368, 0.0047, 0.8381], ["Mg", 0.4577, 0.3472, 0.84], ["O", 0.1318, 0.842, 0.6858], ["Mg", 0.7542, 0.6394, 0.5705], ["O", 0.9205, 0.7599, 0.9716], ["O", 0.6776, 0.1833, 0.6572], ["O", 0.2086, 0.1304, 0.8727], ["O", 0.4885, 0.4438, 0.7903], ["O", 0.5972, 0.6099, 0.573], ["Si", 0.871, 0.9638, 0.6033], ["O", 0.9256, 0.3699, 0.4147], ["O", 0.9685, 0.4048, 0.6898], ["Si", 0.7276, 0.1264, 0.4698], ["O", 0.422, 0.8198, 0.9128], ["Si", 0.2162, 0.2453, 0.64], ["Si", 0.2179, 0.5098, 0.8731], ["O", 0.4828, 0.2264, 0.6967], ["Mg", 0.4469, 0.4164, 0.4958], ["Si", 0.0752, 0.1099, 0.8566], ["O", 0.6389, 0.1176, 0.4333], ["O", 0.9805, 0.3498, 0.4895], ["Si", 0.3145, 0.8496, 0.9419], ["O", 0.9974, 0.4715, 0.6193], ["O", 0.3437, 0.9263, 0.6717], ["O", 0.2491, 0.8747, 0.8536], ["Si", 0.235, 0.6794, 0.7523], ["O", 0.5454, 0.0119, 0.5591], ["O", 0.3826, 0.2625, 0.4957], ["O", 0.6831, 0.118, 0.5128], ["Si", 0.7755, 0.195, 0.6239], ["Mg", 0.6661, 0.5056, 0.9028], ["O", 0.8576, 0.619, 0.8404], ["O", 0.0164, 0.618, 0.9223], ["O", 0.701, 0.1846, 0.5838], ["Si", 0.8905, 0.0522, 0.9185], ["O", 0.0222, 0.0574, 0.899], ["O", 0.8182, 0.8504, 0.8326], ["O", 0.2096, 0.7552, 0.79], ["Si", 0.557, 0.7626, 0.9181], ["O", 0.8285, 0.0296, 0.465], ["O", 0.6449, 0.8312, 0.8886], ["O", 0.4412, 0.5972, 0.5116], ["O", 0.4782, 0.0842, 0.6382], ["O", 0.8713, 0.0888, 0.6244], ["O", 0.4644, 0.9398, 0.4485], ["O", 0.3585, 0.8461, 0.9858], ["O", 0.1276, 0.578, 0.4211], ["Si", 0.0335, 0.7794, 0.7129], ["Si", 0.3776, 0.3154, 0.7081], ["O", 0.9349, 0.7067, 0.6864], ["Si", 0.0861, 0.2557, 0.4791], ["O", 0.9697, 0.6485, 0.4856], ["O", 0.0993, 0.4499, 0.8584], ["O", 0.7649, 0.9703, 0.5713], ["Si", 0.4066, 0.3915, 0.6067], ["O", 0.4815, 0.0533, 0.8937], ["Mg", 0.3109, 0.7114, 0.5147], ["O", 0.8611, 0.866, 0.6363], ["O", 0.6379, 0.0393, 0.953], ["O", 0.7201, 0.3815, 0.9403], ["O", 0.2822, 0.0527, 0.4778], ["O", 0.7843, 0.5982, 0.9389], ["O", 0.4315, 0.4515, 0.7128], ["O", 0.9235, 0.5718, 0.7681], ["Si", 0.5376, 0.2029, 0.6548], ["O", 0.8741, 0.7923, 0.5318], ["O", 0.9198, 0.3538, 0.9732], ["O", 0.2945, 0.5564, 0.7653], ["O", 0.0349, 0.7765, 0.8363], ["O", 0.1232, 0.1561, 0.9781], ["O", 0.4897, 0.2181, 0.9502], ["O", 0.4371, 0.4391, 0.564], ["O", 0.2858, 0.315, 0.6063], ["Si", 0.5636, 0.1129, 0.8578], ["O", 0.6377, 0.1876, 0.8902], ["O", 0.8967, 0.4075, 0.8217], ["O", 0.1934, 0.5673, 0.5984], ["O", 0.3334, 0.1002, 0.5481], ["O", 0.7108, 0.5228, 0.7919], ["Mg", 0.3252, 0.0053, 0.8751], ["O", 0.8035, 0.787, 0.4563], ["O", 0.8492, 0.3123, 0.6301], ["O", 0.2317, 0.6461, 0.8559], ["O", 0.3603, 0.935, 0.5969], ["O", 0.1906, 0.5827, 0.5028], ["O", 0.0109, 0.9674, 0.5071], ["Si", 0.8783, 0.3694, 0.458], ["Si", 0.3499, 0.9269, 0.4744], ["Si", 0.9001, 0.7282, 0.6404], ["O", 0.8047, 0.0031, 0.8864], ["O", 0.737, 0.6333, 0.508], ["O", 0.0124, 0.2371, 0.8531], ["Si", 0.681, 0.5348, 0.4769], ["O", 0.2058, 0.7611, 0.9331], ["O", 0.1054, 0.7721, 0.5335], ["Si", 0.07, 0.6363, 0.5181], ["Mg", 0.2231, 0.4869, 0.4562], ["O", 0.0063, 0.5751, 0.5545], ["Si", 0.3885, 0.4526, 0.7573], ["O", 0.9811, 0.8571, 0.7452], ["O", 0.4809, 0.1851, 0.8311], ["Si", 0.9977, 0.8679, 0.5389], ["O", 0.2684, 0.2965, 0.6799], ["O", 0.1666, 0.0866, 0.3837], ["O", 0.3331, 0.3178, 0.7531], ["O", 0.5924, 0.7682, 0.9622], ["O", 0.1718, 0.3211, 0.449], ["O", 0.0232, 0.145, 0.4589], ["Si", 0.8497, 0.5301, 0.8027], ["O", 0.3745, 0.6712, 0.5758], ["O", 0.3143, 0.7528, 0.722], ["O", 0.5957, 0.4522, 0.8535], ["O", 0.3897, 0.5129, 0.6311], ["O", 0.9068, 0.393, 0.8965], ["Si", 0.973, 0.3623, 0.6474], ["O", 0.8557, 0.1875, 0.927], ["O", 0.6215, 0.5991, 0.4381], ["O", 0.0462, 0.0308, 0.8217], ["O", 0.5078, 0.3138, 0.6271], ["Si", 0.4073, 0.9826, 0.5563], ["Mg", 0.4269, 0.6182, 0.8631], ["Si", 0.3549, 0.014, 0.6358], ["O", 0.2461, 0.1058, 0.6365], ["O", 0.2923, 0.7167, 0.6476], ["Si", 0.1456, 0.6337, 0.9401], ["O", 0.1091, 0.6599, 0.7294], ["O", 0.1355, 0.6198, 0.9862], ["O", 0.8945, 0.9828, 0.9573], ["Mg", 0.1626, 0.1169, 0.9268], ["O", 0.0122, 0.9292, 0.433], ["O", 0.9898, 0.9317, 0.5793], ["O", 0.2678, 0.9847, 0.9377]]}, "structure_after_r2scan": {"lattice_angstrom": [[11.355, 0.0, 0.0], [0.0, 11.355, 0.0], [0.0, 0.0, 35.238]], "sites_fractional": [["Ga", 0.0341, 0.0043, 0.3881], ["In", 0.2482, 0.2446, 0.401], ["Ga", 0.018, 0.495, 0.3926], ["In", 0.216, 0.7392, 0.4076], ["Ga", 0.5337, 0.0144, 0.4085], ["In", 0.7548, 0.2507, 0.3959], ["Ga", 0.4974, 0.5215, 0.4083], ["In", 0.7345, 0.7291, 0.4053], ["P", 0.1297, 0.3711, 0.3553], ["P", 0.4165, 0.1364, 0.3684], ["P", 0.1218, 0.8527, 0.3553], ["P", 0.3888, 0.645, 0.367], ["P", 0.611, 0.3872, 0.3663], ["P", 0.89, 0.1249, 0.3593], ["P", 0.6186, 0.8729, 0.3659], ["P", 0.8842, 0.6261, 0.3635], ["Ga", 0.0039, 0.2516, 0.3197], ["In", 0.2582, 0.0151, 0.3297], ["Ga", 0.9936, 0.7425, 0.3198], ["In", 0.2636, 0.5132, 0.3228], ["Ga", 0.5079, 0.2573, 0.3229], ["In", 0.749, 0.9967, 0.3223], ["Ga", 0.5, 0.756, 0.3225], ["In", 0.7504, 0.5011, 0.3226], ["P", 0.1144, 0.125, 0.2819], ["P", 0.3856, 0.375, 0.2819], ["P", 0.1144, 0.625, 0.2819], ["P", 0.3856, 0.875, 0.2819], ["P", 0.6144, 0.125, 0.2819], ["P", 0.8856, 0.375, 0.2819], ["P", 0.6144, 0.625, 0.2819], ["P", 0.8856, 0.875, 0.2819], ["Ga", 0.0, 0.0, 0.2417], ["In", 0.25, 0.25, 0.2417], ["Ga", 0.0, 0.5, 0.2417], ["In", 0.25, 0.75, 0.2417], ["Ga", 0.5, 0.0, 0.2417], ["In", 0.75, 0.25, 0.2417], ["Ga", 0.5, 0.5, 0.2417], ["In", 0.75, 0.75, 0.2417], ["P", 0.1144, 0.375, 0.2014], ["P", 0.3856, 0.125, 0.2014], ["P", 0.1144, 0.875, 0.2014], ["P", 0.3856, 0.625, 0.2014], ["P", 0.6144, 0.375, 0.2014], ["P", 0.8856, 0.125, 0.2014], ["P", 0.6144, 0.875, 0.2014], ["P", 0.8856, 0.625, 0.2014], ["Ga", 0.0, 0.25, 0.1611], ["In", 0.25, 0.0, 0.1611], ["Ga", 0.0, 0.75, 0.1611], ["In", 0.25, 0.5, 0.1611], ["Ga", 0.5, 0.25, 0.1611], ["In", 0.75, 0.0, 0.1611], ["Ga", 0.5, 0.75, 0.1611], ["In", 0.75, 0.5, 0.1611], ["P", 0.1144, 0.125, 0.1208], ["P", 0.3856, 0.375, 0.1208], ["P", 0.1144, 0.625, 0.1208], ["P", 0.3856, 0.875, 0.1208], ["P", 0.6144, 0.125, 0.1208], ["P", 0.8856, 0.375, 0.1208], ["P", 0.6144, 0.625, 0.1208], ["P", 0.8856, 0.875, 0.1208], ["Ga", 0.9933, 0.0025, 0.0801], ["In", 0.2522, 0.2463, 0.0809], ["Ga", 0.9988, 0.4958, 0.083], ["In", 0.2493, 0.754, 0.0802], ["Ga", 0.4991, 0.0044, 0.0805], ["In", 0.7452, 0.2543, 0.0778], ["Ga", 0.5051, 0.4994, 0.0795], ["In", 0.7499, 0.7481, 0.0799], ["P", 0.1085, 0.3711, 0.0439], ["P", 0.3867, 0.1278, 0.0378], ["P", 0.1081, 0.8763, 0.0394], ["P", 0.394, 0.6322, 0.0417], ["P", 0.611, 0.3801, 0.0336], ["P", 0.8767, 0.1211, 0.038], ["P", 0.6188, 0.885, 0.0407], ["P", 0.8772, 0.6032, 0.0421], ["Ga", 0.0054, 0.2432, 0.0024], ["In", 0.2316, 0.0197, 0.0009], ["Ga", 0.0097, 0.7191, 0.0091], ["In", 0.2552, 0.4937, 0.0104], ["Ga", 0.459, 0.2824, 0.9949], ["In", 0.7456, 0.9936, 0.9927], ["Ga", 0.489, 0.7767, 0.0031], ["In", 0.763, 0.4852, 0.9895], ["O", 0.3758, 0.8868, 0.5191], ["O", 0.0076, 0.6922, 0.6166], ["O", 0.0588, 0.2606, 0.6357], ["O", 0.811, 0.4921, 0.4636], ["Si", 0.5503, 0.1214, 0.9255], ["Si", 0.9799, 0.0229, 0.4682], ["O", 0.3902, 0.4612, 0.44], ["Si", 0.8362, 0.3194, 0.9322], ["Mg", 0.9516, 0.9055, 0.793], ["O", 0.1691, 0.2196, 0.514], ["O", 0.2734, 0.8074, 0.4613], ["O", 0.8657, 0.7653, 0.8951], ["O", 0.3539, 0.388, 0.9791], ["O", 0.7883, 0.6346, 0.6193], ["Si", 0.8822, 0.6826, 0.9326], ["Mg", 0.9484, 0.5398, 0.7168], ["Si", 0.2476, 0.8026, 0.6784], ["O", 0.528, 0.621, 0.9036], ["O", 0.5041, 0.6467, 0.8193], ["O", 0.7821, 0.2601, 0.4607], ["Si", 0.7048, 0.9134, 0.8603], ["Si", 0.0339, 0.5714, 0.5938], ["Si", 0.5672, 0.5248, 0.8124], ["Si", 0.8407, 0.7348, 0.4906], ["Si", 0.1643, 0.7631, 0.8328], ["Si", 0.2914, 0.6147, 0.6121], ["Si", 0.3009, 0.1639, 0.5056], ["Si", 0.6644, 0.0668, 0.5556], ["Si", 0.4571, 0.5737, 0.5532], ["O", 0.3232, 0.4511, 0.8582], ["Si", 0.9605, 0.3645, 0.8552], ["Si", 0.8837, 0.7419, 0.8506], ["O", 0.6122, 0.4403, 0.4961], ["O", 0.2047, 0.5232, 0.9166], ["O", 0.6182, 0.9997, 0.8364], ["Mg", 0.4387, 0.3415, 0.838], ["O", 0.1088, 0.8368, 0.6826], ["Mg", 0.7384, 0.6197, 0.5685], ["O", 0.9113, 0.7547, 0.9702], ["O", 0.6573, 0.1752, 0.6568], ["O", 0.1907, 0.1237, 0.8708], ["O", 0.4683, 0.4406, 0.7877], ["O", 0.5797, 0.6059, 0.5693], ["Si", 0.8631, 0.9602, 0.6015], ["O", 0.9226, 0.3711, 0.4157], ["O", 0.9602, 0.4159, 0.6832], ["Si", 0.7297, 0.1262, 0.4716], ["O", 0.4076, 0.8107, 0.9108], ["Si", 0.1977, 0.2397, 0.6372], ["Si", 0.1987, 0.5041, 0.8702], ["O", 0.4627, 0.2226, 0.6957], ["Mg", 0.4487, 0.4128, 0.4919], ["Si", 0.0577, 0.1034, 0.8544], ["O", 0.6529, 0.1077, 0.4327], ["O", 0.9818, 0.3515, 0.4903], ["Si", 0.3018, 0.8428, 0.9404], ["O", 0.9736, 0.4558, 0.609], ["O", 0.3217, 0.9188, 0.6684], ["O", 0.2308, 0.8678, 0.8518], ["Si", 0.2134, 0.6762, 0.7499], ["O", 0.5419, 0.9965, 0.5599], ["O", 0.3889, 0.2569, 0.4894], ["O", 0.666, 0.117, 0.5121], ["Si", 0.7578, 0.1862, 0.6242], ["Mg", 0.6495, 0.497, 0.9017], ["O", 0.8369, 0.615, 0.8388], ["O", 0.0031, 0.6136, 0.9203], ["O", 0.6862, 0.1782, 0.5837], ["Si", 0.873, 0.0465, 0.9166], ["O", 0.0037, 0.0525, 0.8966], ["O", 0.8001, 0.8456, 0.8308], ["O", 0.1895, 0.7523, 0.7875], ["Si", 0.5434, 0.7561, 0.9166], ["O", 0.8399, 0.0396, 0.4744], ["O", 0.6292, 0.8242, 0.8864], ["O", 0.421, 0.5895, 0.5094], ["O", 0.4567, 0.0805, 0.6369], ["O", 0.8539, 0.0804, 0.6254], ["O", 0.4652, 0.9377, 0.4479], ["O", 0.3483, 0.8437, 0.984], ["O", 0.1301, 0.5805, 0.4193], ["Si", 0.0113, 0.7762, 0.7104], ["Si", 0.3569, 0.3118, 0.7062], ["O", 0.9131, 0.7022, 0.6843], ["Si", 0.0907, 0.2634, 0.4789], ["O", 0.9645, 0.6663, 0.4815], ["O", 0.0809, 0.443, 0.8553], ["O", 0.7636, 0.971, 0.568], ["Si", 0.3891, 0.385, 0.6048], ["O", 0.4649, 0.0466, 0.8923], ["Mg", 0.2976, 0.7134, 0.5144], ["O", 0.8467, 0.8558, 0.6317], ["O", 0.6252, 0.0355, 0.9513], ["O", 0.7073, 0.3762, 0.9392], ["O", 0.2809, 0.0509, 0.4758], ["O", 0.7723, 0.5936, 0.9379], ["O", 0.4105, 0.4479, 0.7105], ["O", 0.9049, 0.5611, 0.7671], ["Si", 0.5178, 0.1977, 0.6539], ["O", 0.8773, 0.8144, 0.5272], ["O", 0.9081, 0.3481, 0.9723], ["O", 0.2729, 0.553, 0.7624], ["O", 0.0155, 0.7702, 0.8338], ["O", 0.1162, 0.1531, 0.9765], ["O", 0.4714, 0.2103, 0.9489], ["O", 0.4226, 0.432, 0.5624], ["O", 0.2694, 0.3071, 0.6035], ["Si", 0.5453, 0.1076, 0.8563], ["O", 0.6194, 0.1831, 0.8884], ["O", 0.8723, 0.4013, 0.8216], ["O", 0.1739, 0.5578, 0.5944], ["O", 0.3429, 0.1037, 0.5451], ["O", 0.6905, 0.5185, 0.7901], ["Mg", 0.3069, 0.9982, 0.8737], ["O", 0.7886, 0.7998, 0.4549], ["O", 0.8289, 0.3047, 0.6307], ["O", 0.21, 0.6401, 0.8532], ["O", 0.3427, 0.9339, 0.5938], ["O", 0.1785, 0.5852, 0.5007], ["O", 0.0357, 0.9786, 0.5079], ["Si", 0.8779, 0.3704, 0.4594], ["Si", 0.3486, 0.9248, 0.473], ["Si", 0.8817, 0.7182, 0.6379], ["O", 0.7868, 0.999, 0.8843], ["O", 0.7378, 0.644, 0.5077], ["O", 0.9942, 0.2299, 0.8494], ["Si", 0.6832, 0.5413, 0.4773], ["O", 0.1943, 0.7529, 0.932], ["O", 0.1037, 0.7734, 0.5333], ["Si", 0.0593, 0.6432, 0.515], ["Mg", 0.2279, 0.4951, 0.455], ["O", 0.9873, 0.5815, 0.5497], ["Si", 0.3678, 0.4495, 0.755], ["O", 0.9586, 0.8545, 0.7425], ["O", 0.4627, 0.1794, 0.8294], ["Si", 0.003, 0.8778, 0.538], ["O", 0.2503, 0.2919, 0.677], ["O", 0.168, 0.0904, 0.3847], ["O", 0.3109, 0.3153, 0.7508], ["O", 0.5802, 0.7648, 0.9604], ["O", 0.1723, 0.3316, 0.4485], ["O", 0.0311, 0.1522, 0.4577], ["Si", 0.8288, 0.5237, 0.8018], ["O", 0.3567, 0.6643, 0.5738], ["O", 0.2916, 0.7476, 0.7189], ["O", 0.5759, 0.4464, 0.8515], ["O", 0.3678, 0.5061, 0.6289], ["O", 0.8964, 0.3835, 0.8959], ["Si", 0.956, 0.36, 0.6426], ["O", 0.8384, 0.1808, 0.9266], ["O", 0.625, 0.599, 0.4375], ["O", 0.0294, 0.0224, 0.8198], ["O", 0.4903, 0.3089, 0.626], ["Si", 0.4024, 0.9794, 0.5549], ["Mg", 0.4098, 0.6131, 0.8627], ["Si", 0.3345, 0.0092, 0.6334], ["O", 0.2247, 0.0997, 0.6339], ["O", 0.2669, 0.7094, 0.6445], ["Si", 0.1322, 0.6262, 0.9383], ["O", 0.0865, 0.6575, 0.7274], ["O", 0.1249, 0.6117, 0.9843], ["O", 0.88, 0.9747, 0.9549], ["Mg", 0.1445, 0.107, 0.9251], ["O", 0.0073, 0.9357, 0.4342], ["O", 0.9876, 0.9361, 0.5793], ["O", 0.2538, 0.9769, 0.9347]]}, "definitions": "The barrier for holes is the channel's valence edge less the insulator's, and that for electrons is the insulator's conduction edge less the channel's. By our own rule, the glass's valence edge passes over one filled level for every 20 anions, which in oxides usually puts it 0.2 to 0.7 eV under the highest, and with nitrogen can put it further. Its conduction edge passes over up to as many empty levels that are spread over fewer than ten atoms.", "run_times": ["r²SCAN and HSE06 on the channel's crystal in our DFT code (8 atoms): 85 s on 16 vCPUs (Intel Xeon).", "melt, quench and vibrations of the glass with PET-MAD, 6 runs (112 atoms): 4,597 to 8,632 s each on 4 vCPUs (AMD EPYC).", "r²SCAN relaxation of the glass in our DFT code, 6 runs (112 atoms): 106 to 1,488 s each on 16 vCPUs (AMD EPYC, Intel Xeon).", "levels of the glass in our DFT code, once with HSE06 and twice with dielectric-dependent PBE0, 6 runs (112 atoms): 199 to 477 s each on 16 vCPUs (AMD EPYC, Intel Xeon).", "melt and quench of the insulator on the channel with PET-MAD, 10 runs (254 atoms): 724 to 1,937 s each on 16 vCPUs (AMD EPYC, Intel Xeon).", "r²SCAN relaxation of the stack in our DFT code, 10 runs (254 atoms): 180 to 504 s each on 16 vCPUs (AMD EPYC)."]}